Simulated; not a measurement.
{"formula": "Ba2Au3Zn4Sn", "space_group": "P-4m2", "property": "Mössbauer parameters", "of": {"nucleus": "119Sn"}, "method": {"name": "r²SCAN", "program": "dft", "known_error": "In our tests its isomer shifts missed 27 measured ones by 0.12 mm/s on average, and its splittings were typically a quarter off, and too large for tin(II)."}, "notes": ["The parameters are for atoms at rest. Velocities are for the γ ray of 23.87 keV. The splitting has the sign of eQVzz, for the excited level's tabulated quadrupole moment Q of −132 mb (Stone, IAEA, INDC(NDS)-0833, 2021).", "The isomer shift is against CaSnO₃ or SnO₂, from the density at the nucleus by a straight line that is fitted to the measured shifts of 27 sites. How well it ranks similar crystals hasn't been tested.", "Spin–orbit coupling is left out, which can move the gradients at and beside Au and Sn. In our tests it moved some heavy elements' by next to nothing, and Bi's in Bi₂Se₃ by over half."], "values": {"sites": {"Sn": {"isomer_shift_mm_per_s": 2.11, "quadrupole_splitting_mm_per_s": 1.52, "Vzz_1e21_V_per_m2": -18.3, "asymmetry": 0, "Vzz_axis": "along c"}}}, "structure": {"cell": {"a": 4.636, "c": 10.806}, "sites": [["Ba", "2g", 0, 0.5, 0.2546], ["Au", "1a", 0, 0, 0], ["Au", "2g", 0, 0.5, 0.6188], ["Zn", "1c", 0.5, 0.5, 0.5], ["Zn", "1d", 0, 0, 0.5], ["Zn", "2g", 0, 0.5, 0.8637], ["Sn", "1b", 0.5, 0.5, 0]], "relaxed_in": "r²SCAN", "starting_structure": "a calculated one from the Alexandria database"}, "ground_state": {"method": "r²SCAN", "program": "dft", "energy_above_hull_meV_per_atom": 44, "magnetic_order": "none"}, "notes_on_the_results": {"notes": ["By Löwdin's projections, Sn's valence shell holds 1.59 s and 3.42 p electrons, of which the p orbital along the axis of Vzz holds 1.22 electrons, and the two across it 1.10 each on average. These counts move charge from anions to cations, so they compare only between sites with like neighbours, and to about 0.03 electron. In our tests an imbalance of under 0.2 electron followed the gradient poorly. In a few test crystals an s electron was worth about +3.6 mm/s of shift, and a p electron −0.4."]}, "run_times": {"this_property": ["r²SCAN single point with electric field gradients (10 atoms, 1,620 k-points): 33 s on 16 vCPUs (AMD EPYC).", "r²SCAN single point with electric field gradients (10 atoms, 784 k-points): 64 s on 4 vCPUs (AMD EPYC).", "r²SCAN single point (10 atoms, 384 k-points): 55 s on 4 vCPUs (AMD EPYC).", "Together these used 17 vCPU-minutes."]}}